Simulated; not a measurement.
{"fragment": "Ir", "formula": "Ir", "covered_by": "N*, 4 in the cell, or 3.9 a nm²", "face": "Ir(111)", "about": "Part of a network of reactions for the thermal atomic layer deposition of Ir on itself. The slab was cut from the crystal at rev-vdW-DF2's lattice (a = 3.859 Å), and is 11.1 Å thick, with its lowest 67% of atoms held. In rev-vdW-DF2's tests of this slab with Cl, CO and an adatom, a finer k-mesh than the energies' moved an energy of adsorption by up to 0.02 eV (1.0%), a wider cell (where the site was the same) by 0.05 eV (2.3%), and more held layers by 0.06 eV (2.9%), where the percentages are of those energies' mean size.", "method": "Plane-wave PAW DFT in our DFT code. rev-vdW-DF2 made the structures and vibrations, from starts that learned potentials proposed, and r²SCAN+rVV10, optB88-vdW and RPBE are single points on those structures. optB88-vdW is close kin to rev-vdW-DF2, so their agreement shows little. RPBE has no dispersion, so it binds large fragments too weakly, to the slab and to each other. A star marks what is adsorbed. Energies are electronic, with no zero-point energy unless they say so. PET-MAD ran with D3 dispersion. The slab is Ir96, with its lowest 64 atoms held, in a cell of 1.03 nm² by 27.5 Å, with a dipole correction. Its k-mesh is 2×2 shifted for structures and 3×3 shifted for energies, which are extrapolated from a Gaussian smearing of 0.2 eV. Each energy had a search for lower electronic states. rev-vdW-DF2's also tested for a magnet, and the other methods have spin only where it found one. In a bond or a structure the slab's atoms are marked (s) and the layer's (l), and z is from the slab's highest atom under the layer alone. Atoms count as bonded within 1.22 times the sum of their covalent radii plus 0.1 Å, and hollows of different stacking aren't told apart. Wavenumbers are with the slab held still, so by the reduced mass the stretch of a bond to one of its atoms is too low, by up to about half where that atom is much the lighter. The layer is held still too, so the stretch of a heavy atom's bond to one of its light atoms can be several times too low. The layer's copies are spectators, and whatever the equation names is added to them. Every structure has that same count, which stay whole on the slab but are arranged anew, and its energy is taken against the layer alone, as its own search arranged it, which needn't be the lowest way. What is added can squeeze the spectators into the rest of a small cell, which can cost more than on a wide face at this coverage. Only a metal atom that is added, bare or in a complex, may bond to spectators, and not if one of its ligands is their like. Any other bond to one counts as another species, and so as another step. Whether such a layer would form, or last at a process's temperature, isn't tested here.", "the_layer_alone_in_rev-vdW-DF2": {"copies_by_their_bonds": {"N to 3 Ir": 4}}, "known_errors": ["Against 9 binding energies of H, O and small molecules on Ru, Rh and Ir, derived from measurements, the mean absolute error was 0.33 eV (29% of the mean size) in rev-vdW-DF2, 0.49 (43%) in r²SCAN+rVV10, 0.33 (29%) in optB88-vdW and 0.29 (25%) in RPBE. In rev-vdW-DF2, all of them were too strong. RPBE's error is mostly that of NH₃ and two alkanes, which it binds too weakly or not at all. In rev-vdW-DF2, 7 differences between them of over 0.2 eV (0.61 on average) were 25% off, and 100% had the right sign. So rev-vdW-DF2 missed our pass mark (0.2 eV and 25%, with differences under 50% off and 85% right in sign). Trends between faces are barely tested. No measured case had a halogen, a precursor or a large ligand, or was on Mo or a compound.", "That check is of clean faces. Among spectators only two values were checked, water's binding among O on Ru and CO's barrier to burning among O on Rh (with 0.44 of a layer, against the measured 0.5), and the mean absolute error was 0.18 eV (20% of the mean size) in rev-vdW-DF2, 0.33 (37%) in r²SCAN+rVV10, 0.18 (21%) in optB88-vdW and 0.27 (30%) in RPBE. These are too few for a pass.", "A lower arrangement may exist. A fragment that is no step's reactant has seldom had such a start.", "Of 161 random states and tops on covered faces, a search twice as long from another seed found one lower by over 0.1 eV for 29 (18%), by 1.12 eV at most, and only a higher one for 25. It found one for 1 of the 2 that had none.", "In 14 random cases with no spin in the narrower cells, VASP's r²SCAN+rVV10 gave the saddles' heights over their two ends within 0.008 eV of this program's on average (1.0% of their mean size), and 0.04 eV at worst."], "search": "The learned potential PET-MAD relaxed 72 starts, and then 32 changes to the lowest. Another learned potential relaxed the lowest again. DFT relaxed 5 of the proposed structures.", "reaction": "Ir(solid) → Ir*", "its_energy_eV": {"covered": {"rev-vdW-DF2": 2.19, "r²SCAN+rVV10": 2.38, "optB88-vdW": 2.02, "RPBE": 1.95, "range": "0.43 eV, 20% of their mean size (0.36 eV without RPBE)", "signs": "agree"}, "clean": {"rev-vdW-DF2": 1.83, "r²SCAN+rVV10": 1.93, "optB88-vdW": 1.73, "RPBE": 1.72}}, "rise_from_the_clean_face_eV": {"rev-vdW-DF2": 0.36, "r²SCAN+rVV10": 0.44, "optB88-vdW": 0.29, "RPBE": 0.23, "range": "0.21 eV, 64% of their mean size (0.15 eV without RPBE)", "signs": "agree"}, "in_rev-vdW-DF2": {"bonded": "Ir to 3 Ir; Ir to a spectator's N", "bonded_on_the_clean_face": "Ir to 3 Ir", "bonds_to_the_slab_Å": {"Ir1–Ir(s)": [2.57, 2.57, 2.82]}, "bader_charge_e": 0.34, "work_function_eV": {"the_layer_alone": 5.93, "with_it": 5.51}, "wavenumbers_cm-1": "86 138 203", "to_the_nearest_spectators_Å": ["Ir1–N(l) 1.79", "Ir1–N(l) 4.39", "Ir1–N(l) 4.66"], "structure_Å": "Ir1 0.00 0.00 2.01; Ir(s) -0.96 1.05 -0.13; Ir(s) 0.47 -1.38 -0.11; Ir(s) 1.71 1.02 0.01; N(l) -1.54 -0.90 1.87; N(l) -0.84 4.21 1.12; N(l) 4.53 -0.56 1.08"}, "run_times": ["a search for a fragment's layers with the learned potential PET-MAD (116 atoms): 1,474 s on 16 vCPUs (AMD EPYC).", "anneals by molecular dynamics, and relaxations with a learned potential, and not DFT (100 atoms): 90 s on one shared H100.", "relaxations with a learned potential, and not DFT, 2 runs (100 to 101 atoms): 1 s each on one shared H100.", "rev-vdW-DF2 relaxation of a slab in our DFT code, 10 runs (100 to 101 atoms): 60 to 458 s each on 16 vCPUs (AMD EPYC, Intel Xeon).", "rev-vdW-DF2 single point on a slab in our DFT code, with a search for lower electronic states, 3 runs (100 to 101 atoms): 98 to 494 s each on 16 vCPUs (AMD EPYC, Intel Xeon).", "a search for a fragment's poses with the learned potential PET-MAD (97 atoms): 60 s on 16 vCPUs (AMD EPYC).", "a search for a fragment's poses among spectators with the learned potential PET-MAD (101 atoms): 128 s on 16 vCPUs (AMD EPYC).", "r²SCAN+rVV10 single point on a slab in our DFT code, with a search for lower electronic states, 2 runs (100 to 101 atoms): 194 to 252 s each on 16 vCPUs (AMD EPYC).", "optB88-vdW single point on a slab in our DFT code, with a search for lower electronic states, 2 runs (100 to 101 atoms): 56 to 99 s each on 16 vCPUs (AMD EPYC).", "RPBE single point on a slab in our DFT code, with a search for lower electronic states, 2 runs (100 to 101 atoms): 55 to 61 s each on 16 vCPUs (AMD EPYC).", "rev-vdW-DF2 force constants of an adsorbate by finite differences in our DFT code (101 atoms): 179 s on 16 vCPUs (AMD EPYC)."]}